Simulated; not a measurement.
{"formula": "TlSbP2S6", "space_group": "P2_1", "property": "electronic permittivity and Born charges", "method": {"name": "HSE06 perturbation theory, with the ions held, on the structure from r²SCAN+rVV10", "program": "dft", "known_error": "In our tests of HSE06 on 19 crystals without moments, the electronic permittivity was typically 2% from the measured one, and at worst 35% too low."}, "notes": ["The indices and the reflectance, at normal incidence, hold well below the gap and above the vibrations, and the polarisability is by Clausius and Mossotti's relation. A single permittivity is a mean over directions, and the single index and the reflectance follow from the mean electronic permittivity. The principal indices are listed lowest first, and the birefringence is their spread.", "Tensors have x along a and y in the plane of a and b, and a Born tensor is that of the atom at its site's listed position, with a row for each direction of the field. An element's sites are numbered in the structure's order.", "The structure's stability wasn't tested in HSE06.", "The values leave out spin–orbit coupling.", "The remaining notes are on the crystal's structure and ground state.", "The gap in r²SCAN+rVV10 is typically 20 to 30% too narrow, by our tests."], "caution": "Some of these results are doubtful; see the notes after them.", "values": {"electronic_permittivity": 6.3, "refractive_index": 2.51, "principal_refractive_indices": [2.428, 2.471, 2.627], "birefringence": 0.198, "reflectance_below_the_gap": 0.185, "electronic_polarisability_Å3_per_formula_unit": 37.0, "electronic_permittivity_tensor": [[6.3, 0, 0.34], [0, 5.9, 0], [0.34, 0, 6.71]], "born_charges_e": [{"site": "Tl", "mean": 2.2, "tensor": [[2.18, -0.04, 0.34], [0.09, 1.86, 0.03], [0.07, 0.26, 2.55]]}, {"site": "Sb", "mean": 4.17, "tensor": [[4.07, -0.19, 0.5], [0.04, 3.55, 1.0], [0.5, 0.43, 4.89]]}, {"site": "P1", "mean": 2.03, "tensor": [[3.07, -0.58, 0.98], [-0.49, 2.34, 1.33], [0.8, -0.39, 0.68]]}, {"site": "P2", "mean": 1.92, "tensor": [[0.78, -0.18, -0.18], [-0.35, 1.73, 0.56], [0.25, 0.82, 3.26]]}, {"site": "S1", "mean": -1.94, "tensor": [[-2.65, 0.26, 0.23], [0.58, -1.23, -0.18], [0.26, -0.11, -1.95]]}, {"site": "S2", "mean": -1.85, "tensor": [[-1.32, 0.21, -1.07], [0.55, -1.85, -0.06], [-0.8, -0.02, -2.39]]}, {"site": "S3", "mean": -1.42, "tensor": [[-0.98, -0.62, -0.3], [-0.49, -2.18, -0.51], [-0.09, -0.02, -1.09]]}, {"site": "S4", "mean": -1.65, "tensor": [[-1.45, -0.07, 0.23], [-0.08, -1.1, -0.48], [0.28, -0.64, -2.39]]}, {"site": "S5", "mean": -1.96, "tensor": [[-2.31, 0.38, -1.12], [0.87, -1.98, 0.16], [-1.34, 0.04, -1.6]]}, {"site": "S6", "mean": -1.5, "tensor": [[-1.4, -0.36, 0.38], [-0.04, -1.14, 0.43], [0.06, 0.57, -1.96]]}]}, "structure": {"cell": {"a": 6.592, "b": 7.667, "c": 9.597, "beta": 91.13}, "sites": [["Tl", "2a", 0.1898, 0, 0.006], ["Sb", "2a", 0.3159, 0.7119, 0.4834], ["P", "2a", 0.1939, 0.2917, 0.3259], ["P", "2a", 0.3002, 0.5106, 0.1916], ["S", "2a", 0.0707, 0.7062, 0.7529], ["S", "2a", 0.0897, 0.6964, 0.2291], ["S", "2a", 0.1683, 0.4069, 0.5206], ["S", "2a", 0.3309, 0.4247, 0.0003], ["S", "2a", 0.4123, 0.1014, 0.3245], ["S", "2a", 0.441, 0.0863, 0.6991]], "relaxed_in": "r²SCAN+rVV10", "starting_structure": "a calculated one from the Materials Project"}, "ground_state": {"method": "r²SCAN+rVV10", "program": "dft", "energy_above_hull_meV_per_atom": 0, "magnetic_order": "none"}, "notes_on_the_results": {"notes": ["Those differ slightly, which adds to the error of any difference between the runs, and can by itself fail a check.", "The field's k-mesh was a little too coarse. So HSE06's response is corrected by two thirds of the change that r²SCAN shows from that mesh to a converged one, since HSE06's electronic permittivity changed by about that share in our tests. Uncorrected, the mean electronic permittivity is 6.14."]}, "run_times": {"this_property": ["HSE06 single point (20 atoms, 12 k-points): 44 s on 16 vCPUs (Intel Xeon).", "HSE06 DFPT permittivity and Born charges with their ground state (20 atoms, 12 k-points): 15 min on 32 vCPUs (Intel Xeon).", "r²SCAN DFPT permittivity and Born charges with their ground state (20 atoms, 12 k-points): 96 s on 16 vCPUs (Intel Xeon).", "r²SCAN DFPT permittivity and Born charges with their ground state (20 atoms, 36 k-points, further k-points of its own for the field's response): 11 min on 4 vCPUs (AMD EPYC 7R43).", "Together these used 9.6 vCPU-hours."]}}